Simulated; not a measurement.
{"formula": "PbO", "space_group": "I4/m", "property": "Bader charges", "method": {"name": "r²SCAN+rVV10, with Bader's analysis of the density", "program": "our DFT code", "known_error": "In our tests on over 100 crystals, our DFT code's and VASP's mean charges of an element differed by 0.01 e in the median, and by about 0.3 e at most, in perchlorates, where our DFT code's match a calculation with all the electrons."}, "notes": ["A Bader charge is not an oxidation state: in a salt it's usually smaller, and in an alloy it also counts how the atoms share the space.", "Our own script averages the atoms' charges, and gives any maximum of the density on a bond between two like atoms of a non-metal or metalloid to those atoms.", "The values leave out spin–orbit coupling.", "The remaining notes are on the crystal's structure and ground state.", "The gap in r²SCAN+rVV10 is typically 20 to 30% too narrow, by our tests."], "caution": "The crystal's structure or ground state is in some doubt; see the notes after the results.", "structure": {"cell": {"a": 10.194, "c": 3.454}, "sites": [["Pb", "8h", 0.066, 0.2575, 0], ["O", "8h", 0.1295, 0.6437, 0]], "relaxed_in": "r²SCAN+rVV10", "starting_structure": "a calculated one from the Alexandria database"}, "values": {"mean_charges_e": {"Pb": 1.22, "O": -1.22}, "mean_basin_volumes_Å3": {"Pb": 28.6, "O": 16.2}}, "ground_state": {"method": "r²SCAN+rVV10", "program": "our DFT code", "energy_above_hull_meV_per_atom": 124, "magnetic_order": "none"}, "notes_on_the_results": {"notes": ["The remaining notes are on the crystal's structure and ground state.", "The crystal lies 124 meV per atom above another structure of this formula, a measured one (COD 9012701) in space group P4/nmm."]}, "run_times": {"this_property": ["Our DFT code, r²SCAN+rVV10 single point with Bader charges (8 atoms, 324 k-points): 17 s on 4 vCPUs (AMD EPYC)."]}}